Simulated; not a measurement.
{"title": "On α-AlF₃(11-20), one Al atom takes 1 TMEDA", "sort": "ligand addition", "process": "A model of a step in thermal atomic layer etching. Materials and reagents are varied systematically, so this pair needn't be a known or workable etch.", "surface": "α-AlF₃(11-20). The reacting atom is one of the top Al atoms, chosen for its low coordination. It starts with 5 F as neighbours, of which 1 F is terminal.", "notation": "Each energy is that of its equation's right side less the left, so it's negative where energy is released. What isn't in square brackets is a gas. TMEDA is tetramethylethylenediamine.", "series": [{"series": "On fluorides and fluorinated surfaces, a metal atom takes 1 TMEDA", "what_changes": "the surface", "here": "α-AlF₃(11-20)"}, {"series": "On surfaces of AlF₃, a metal atom takes 1 TMEDA", "what_changes": "the face or the site", "here": "α-AlF₃(11-20)"}, {"series": "On α-AlF₃(11-20), one Al atom takes 1 of a neutral base", "what_changes": "the ligand", "here": "TMEDA"}], "method": {"slab": "The slab was cut from the crystal, at r²SCAN+rVV10's lattice, as a stoichiometric and nonpolar one whose ending the learned potential PET-MAD chose. Both its sides were relaxed in r²SCAN+rVV10 before its lowest atoms were held. For this record DFT relaxed all but the 20 held atoms of the slab's 128 (Al₃₂F₉₆), in a periodic cell of 11.85 by 12.49 Å at 69° (1.39 nm²) that is 30 Å high.", "dft": "Plane-wave PAW DFT in our DFT code, with a cutoff of 570 eV (around which the plane waves fade out), the Γ point alone, Gaussian smearing of 0.02 eV and a dipole correction. Each gas is one molecule in a box, at the same cutoff. Structures were converged on r²SCAN+rVV10's own forces, to 0.03 eV/Å unless a doubt says otherwise, by our optimiser, in which a learned potential only chooses the next point. Each energy is then a single point with a search for lower electronic states, magnetic ones included. The values in HSE06-D3(BJ), rev-vdW-DF2, RPBE and ωB97M-V are such single points on r²SCAN+rVV10's structures, and not those methods' own minima or saddles. RPBE has no dispersion term, so can put a state that dispersion binds, as it does a large adsorbed molecule, far too high.", "search": "Each changed surface was searched with the potential PET-MAD-S 1.6, learned from r²SCAN without spin, with D3(BJ) added, in 144 to 480 relaxations from random starts, short hot dynamics, ligands placed anew and hops of anions. Only forms in which every ligand is whole and bonded to the reacting atom, and no other metal atom has moved by over 1.6 Å, were counted. Those counts include a deeper search, from new starts and with more moves of anions, for the surface without its Al atom and 3 F. The vacancy was also searched without the limit on moves. Molecules' shapes and spins were searched with the learned potential OrbMol-v2. DFT relaxed the lowest one or few of each, and its own lowest is given. A lower form may exist.", "crystal": "The bulk crystal is AlF₃ in the space group R-3c, relaxed in r²SCAN+rVV10, with a 5×5×5 mesh of k-points."}, "known_errors": ["This sort of step hasn't been checked against measurements on surfaces.", "A search with twice the effort and another seed led DFT to a form of one of the changed surfaces over 0.1 eV lower in 11 of 46 repeated cases (by up to 1.33 eV). Those repeats were made without any deeper search. On halides, slabs with 1.5 to 2.1 times the atoms changed 12 cases' energies by 0.076 eV on average (2.1% of their mean size), and by at most 0.22. VASP, on the same structures and where it found the same total moments, changed 26 cases' energies by 0.035 eV on average (1.3% of their mean size), and by at most 0.18. A finer k-mesh changed 24 cases' energies by 0.007 eV on average (0.2% of their mean size), and by at most 0.08.", "With two or more ligands on the atom, one search alone can miss a far lower form. ", "Molecules and crystals passed our check of the changes between like cases, against measured or tabulated enthalpies, which include the vibrations that these energies lack. r²SCAN+rVV10's mean errors, with their shares of the enthalpies' mean size, were 0.17 eV (5%) for 19 sublimations of halides, 0.10 eV (9%) for 13 gaseous dimers and adducts, 0.31 eV (33%) for 9 gas reactions that each exchange two to four F for Cl (half of it from InF₃ alone) and 0.33 eV (35%) for 4 reactions that form gaseous acetylacetonates. In the first two groups its values mostly lie above the enthalpies. On r²SCAN+rVV10's structures the four shares were 4, 8, 50 and 52% in HSE06-D3(BJ); 11, 10, 39 and 46% in rev-vdW-DF2; 43, 42, 41 and 53% in RPBE; 4, 5, 35 and 24% in ωB97M-V.", "Energies are electronic ones, extrapolated to no smearing, with no zero-point, thermal or entropy terms and no spin–orbit coupling. They hold for this slab and coverage, and the slab's size wasn't varied for this case.", "These are differences between minima. No barrier was calculated, nor any decomposition of the ligands, and each gas is the one written molecule, though some would condense or form larger ones."], "values": [{"quantity": "energy to take up the last ligand", "definition": "[the starting surface] + TMEDA → [the surface with 1 TMEDA on its Al atom]", "eV": {"r²SCAN+rVV10": -3.15, "HSE06-D3(BJ)": -2.89, "rev-vdW-DF2": -2.68, "RPBE": -0.84, "ωB97M-V": -3.14}, "agreement": "The 4 methods with dispersion agree on the sign, and span 0.47 eV, or 15% of r²SCAN+rVV10's value. RPBE, without dispersion, has the same sign as r²SCAN+rVV10."}, {"quantity": "energy for the atom to leave with its ligands", "definition": "[the surface with 1 TMEDA on its Al atom] → [the surface without its Al atom and 3 F] + AlF₃(TMEDA)", "eV": {"r²SCAN+rVV10": 5.13, "HSE06-D3(BJ)": 4.68, "rev-vdW-DF2": 4.21, "RPBE": 1.75, "ωB97M-V": 4.96}, "agreement": "The 4 methods with dispersion agree on the sign, and span 0.92 eV, or 18% of r²SCAN+rVV10's value. RPBE, without dispersion, has the same sign as r²SCAN+rVV10."}, {"quantity": "energy for the atom to leave as its plain halide", "definition": "[the starting surface] → [the surface without its Al atom and 3 F] + AlF₃", "eV": {"r²SCAN+rVV10": 4.28, "HSE06-D3(BJ)": 3.91, "rev-vdW-DF2": 3.52, "RPBE": 2.24, "ωB97M-V": 4.06}, "agreement": "The 4 methods with dispersion agree on the sign, and span 0.76 eV, or 18% of r²SCAN+rVV10's value. RPBE, without dispersion, has the same sign as r²SCAN+rVV10."}, {"quantity": "energy of the whole removal from this site", "definition": "[the starting surface] + TMEDA → [the surface without its Al atom and 3 F] + AlF₃(TMEDA)", "eV": {"r²SCAN+rVV10": 1.97, "HSE06-D3(BJ)": 1.79, "rev-vdW-DF2": 1.53, "RPBE": 0.91, "ωB97M-V": 1.81}, "agreement": "The 4 methods with dispersion agree on the sign, and span 0.44 eV, or 22% of r²SCAN+rVV10's value. RPBE, without dispersion, has the same sign as r²SCAN+rVV10."}, {"quantity": "energy of the vacancy's healing", "definition": "[the surface without its Al atom and 3 F] → [the surface without its Al atom and 3 F, with its other metal atoms free to change sites]", "eV": {"HSE06-D3(BJ)": -0.85, "rev-vdW-DF2": -0.84, "RPBE": -0.67, "ωB97M-V": -0.92}}, {"quantity": "energy of the whole removal from the bulk crystal", "definition": "[one Al atom's share of the bulk crystal] + TMEDA → AlF₃(TMEDA)", "eV": {"r²SCAN+rVV10": 1.12, "HSE06-D3(BJ)": 1.02, "rev-vdW-DF2": 0.84, "RPBE": 0.49, "ωB97M-V": 1.01}, "agreement": "The 4 methods with dispersion agree on the sign, and span 0.28 eV, or 25% of r²SCAN+rVV10's value. RPBE, without dispersion, has the same sign as r²SCAN+rVV10."}], "notes": ["The energies of leaving and removal are to the vacancy at the atom's own site. Adding the energy of healing gives them once its neighbours have moved."], "states": {"about": "All of these are r²SCAN+rVV10's, unless a key names another method. An atom's number is its place in the cell, and a bonded neighbour is any atom within about 1.3 times the sum of the covalent radii. A slab's gap and edges are those of the whole thin slab at its k-points, surface states and underside included, so they aren't the material's own. Where a molecule has no bound empty level, its LUMO is a state of its box. The dipole is the whole cell's, and is positive where its positive end is on top. Numbers differ from state to state. Positions are those of the reacting atom, its ligands and their bonded neighbours, or of the atoms around a vacancy, with the vacuum along +z.", "each": [{"state": "the starting surface", "formula": "Al₃₂F₉₆", "bonded_neighbours_Å": {"Al32": "F117 1.64, F90 1.76, F87 1.79, F86 1.81, F102 1.83"}, "bonds_that_tie_it_to_the_surface_Å": {"Al32": [1.76, 1.79, 1.81, 1.83]}, "bader_charges_e": {"Al32": 2.65}, "gap_eV": {"r²SCAN+rVV10": 7.12, "HSE06-D3(BJ)": 8.54}, "band_edges_from_the_vacuum_eV": {"r²SCAN+rVV10": {"highest_filled": -10.54, "lowest_empty": -3.43}, "HSE06-D3(BJ)": {"highest_filled": -11.74, "lowest_empty": -3.2}}, "dipole_e_Å": 0.0, "positions_Å": "Al32 2.21 5.83 14.37; F86 1.20 7.26 14.83; F87 0.74 5.15 13.60; F90 2.78 6.72 12.96; F102 3.07 4.34 13.75; F117 3.17 5.92 15.69"}, {"state": "the surface with 1 TMEDA on its Al atom", "formula": "Al₃₂C₆H₁₆N₂F₉₆", "other_starts_relaxed_by_dft_lie_higher_by_eV": [0.27], "bonded_neighbours_Å": {"Al32": "F117 1.71, F86 1.80, F102 1.81, F90 1.85, F87 1.91, N134 2.08"}, "bonds_that_tie_it_to_the_surface_Å": {"Al32": [1.8, 1.81, 1.85, 1.91]}, "ligands'_bonds_to_metal_atoms_Å": ["TMEDA: N129–Al24 2.08, N134–Al32 2.08"], "rise_from_its_starting_place_Å": 0.24, "bader_charges_e": {"Al32": 2.63, "N129": -1.17, "N134": -1.17, "sum over the ligands": 0.12}, "gap_eV": {"r²SCAN+rVV10": 6.48, "HSE06-D3(BJ)": 7.52}, "band_edges_from_the_vacuum_eV": {"r²SCAN+rVV10": {"highest_filled": -7.85, "lowest_empty": -1.37}, "HSE06-D3(BJ)": {"highest_filled": -8.62, "lowest_empty": -1.09}}, "dipole_e_Å": 1.61, "positions_Å": "Al24 3.82 2.72 14.61; Al32 2.31 5.96 14.61; F86 1.28 7.43 14.81; F87 0.85 5.21 13.64; F90 2.75 6.63 12.94; F102 3.06 4.34 14.34; F117 3.74 6.65 15.24; N129 4.48 3.18 16.53; C130 4.23 2.03 17.44; C131 5.95 3.43 16.55; C132 3.83 4.38 17.12; C133 2.30 4.30 17.12; N134 1.64 5.51 16.53; C135 0.18 5.26 16.55; C136 1.91 6.66 17.44; H137 4.82 1.17 17.13; H138 4.53 2.31 18.46; H139 3.17 1.76 17.42; H140 6.47 2.56 16.16; H141 6.28 3.62 17.57; H142 6.17 4.31 15.96; H143 4.16 5.24 16.55; H144 4.21 4.50 18.14; H145 1.92 4.19 18.14; H146 1.96 3.44 16.55; H147 -0.04 4.38 15.96; H148 -0.16 5.08 17.58; H149 -0.34 6.13 16.16; H150 1.61 6.38 18.46; H151 2.97 6.91 17.42; H152 1.33 7.52 17.13"}, {"state": "TMEDA", "formula": "C₆H₁₆N₂", "bader_charges_e": {"N6": -1.03}}, {"state": "the surface without its Al atom and 3 F", "formula": "Al₃₁F₉₃", "other_starts_relaxed_by_dft_lie_higher_by_eV": [0.06, 0.1, 0.26, 0.53], "bonded_neighbours_Å": {"F113": "Al21 1.68", "F85": "Al16 1.67", "Al21": "F113 1.68, F88 1.82, F90 1.83, F87 1.83, F101 1.85, F89 1.87", "Al30": "F112 1.61, F73 1.71, F83 1.71, F108 1.75", "Al24": "F116 1.61, F106 1.71, F98 1.71, F104 1.71"}, "gap_eV": {"r²SCAN+rVV10": 6.67, "HSE06-D3(BJ)": 8.06}, "dipole_e_Å": 0.44, "positions_Å": "Al21 15.94 7.26 12.10; Al24 15.96 2.72 14.42; Al30 12.26 8.63 14.19; F85 12.39 5.20 13.55; F113 14.55 6.82 12.94"}, {"state": "AlF₃(TMEDA)", "formula": "AlC₆H₁₆N₂F₃", "bonded_neighbours_Å": {"Al1": "F4 1.68, F3 1.68, F2 1.70, N10 2.12, N5 2.21"}, "bader_charges_e": {"Al1": 2.59, "F2": -0.89, "F3": -0.89, "F4": -0.89, "N5": -1.13, "N10": -1.16}, "homo_lumo_gap_eV": {"r²SCAN+rVV10": 6.39, "HSE06-D3(BJ)": 6.82}, "positions_Å": "Al1 7.88 9.13 7.67; F2 7.54 10.26 6.46; F3 9.20 8.25 7.08; F4 6.36 8.44 7.88; N5 8.30 8.18 9.62; C6 7.18 8.33 10.56; C7 8.55 6.74 9.42; C8 9.51 8.85 10.11; C9 9.30 10.34 10.05; N10 8.84 10.71 8.69; C11 10.01 11.03 7.83; C12 7.97 11.91 8.75; H13 7.45 7.96 11.56; H14 6.87 9.38 10.64; H15 6.33 7.78 10.17; H16 9.39 6.62 8.74; H17 7.66 6.30 8.97; H18 8.76 6.25 10.37; H19 10.33 8.55 9.46; H20 9.76 8.54 11.14; H21 10.22 10.89 10.30; H22 8.54 10.65 10.77; H23 9.66 11.21 6.82; H24 10.53 11.91 8.23; H25 10.68 10.17 7.81; H26 8.50 12.74 9.22; H27 7.67 12.17 7.74; H28 7.07 11.68 9.33"}, {"state": "AlF₃", "formula": "AlF₃", "bonded_neighbours_Å": {"Al1": "F4 1.63, F3 1.63, F2 1.63"}, "bader_charges_e": {"Al1": 2.6, "F4": -0.87}}, {"state": "the surface without its Al atom and 3 F, with its other metal atoms free to change sites", "formula": "Al₃₁F₉₃", "other_starts_relaxed_by_dft_lie_higher_by_eV": [0.0, 0.1], "bonded_neighbours_Å": {"F88": "Al30 1.76, Al21 1.79", "F85": "Al16 1.80, Al30 1.84", "Al30": "F113 1.63, F88 1.76, F73 1.78, F85 1.84, F83 1.87", "F100": "Al24 1.64", "Al27": "F111 1.62, F108 1.68, F109 1.72, F107 1.72"}, "gap_eV": {"r²SCAN+rVV10": 6.77, "HSE06-D3(BJ)": 8.18}, "dipole_e_Å": 0.13}]}, "run_times": ["r²SCAN+rVV10 relaxation in our DFT code, with the learned potential PET-MAD choosing the steps, 11 runs (124 to 152 atoms): 43 to 266 s each on 16 vCPUs (AMD EPYC, Intel Xeon).", "r²SCAN+rVV10 single point in our DFT code, with a search for lower electronic states, 11 runs (124 to 152 atoms): 50 to 154 s each on 16 vCPUs (AMD EPYC, AMD EPYC 9755, Intel Xeon).", "search for low forms with the learned potential PET-MAD and D3(BJ), 5 runs (124 to 152 atoms): 1,479 to 3,736 s each on 16 vCPUs (AMD EPYC, Intel Xeon).", "search for low forms with the learned potential PET-MAD and D3(BJ) (128 atoms): 2,065 s on 32 vCPUs (Intel Xeon).", "rev-vdW-DF2 single point in our DFT code, with a search for lower electronic states, 4 runs (124 to 152 atoms): 34 to 125 s each on 16 vCPUs (AMD EPYC, AMD EPYC 9755, Intel Xeon).", "RPBE single point in our DFT code, with a search for lower electronic states, 4 runs (124 to 152 atoms): 24 to 78 s each on 16 vCPUs (AMD EPYC, AMD EPYC 9755, Intel Xeon).", "HSE06-D3(BJ) single point in our DFT code, with a search for lower electronic states, 3 runs (124 to 128 atoms): 11 s each on one H200.", "ωB97M-V single point in our DFT code, with a search for lower electronic states, 3 runs (124 to 128 atoms): 23 to 42 s each on one H200.", "HSE06-D3(BJ) single point in our DFT code, with a search for lower electronic states (152 atoms): 16 s on one H100.", "ωB97M-V single point in our DFT code, with a search for lower electronic states (152 atoms): 31 s on one H100.", "search for a molecule's low forms with the learned potential OrbMol-v2, 3 runs (4 to 28 atoms): 21 to 60 s each on 8 vCPUs (AMD EPYC, Intel Xeon).", "r²SCAN+rVV10 relaxation of a molecule in our DFT code, with the learned potential OrbMol-v2 choosing the steps, 3 runs (4 to 28 atoms): 13 to 97 s each on 16 vCPUs (AMD EPYC, Intel Xeon).", "r²SCAN+rVV10 single point of a molecule in our DFT code, with a search for lower electronic states, 2 runs (4 to 24 atoms): 29 to 62 s each on 8 vCPUs (AMD EPYC).", "rev-vdW-DF2 single point of a molecule in our DFT code, with a search for lower electronic states, 2 runs (4 to 24 atoms): 18 to 32 s each on 8 vCPUs (AMD EPYC).", "RPBE single point of a molecule in our DFT code, with a search for lower electronic states, 2 runs (4 to 24 atoms): 10 to 18 s each on 8 vCPUs (AMD EPYC).", "HSE06-D3(BJ) single point of a molecule in our DFT code, with a search for lower electronic states, 2 runs (24 to 28 atoms): 10 to 14 s each on one H200.", "ωB97M-V single point of a molecule in our DFT code, with a search for lower electronic states, 2 runs (24 to 28 atoms): 17 to 26 s each on one H200.", "r²SCAN+rVV10 single point of a molecule in our DFT code, with a search for lower electronic states (28 atoms): 90 s on 16 vCPUs (Intel Xeon).", "rev-vdW-DF2 single point of a molecule in our DFT code, with a search for lower electronic states (28 atoms): 30 s on 16 vCPUs (AMD EPYC).", "RPBE single point of a molecule in our DFT code, with a search for lower electronic states (28 atoms): 31 s on 16 vCPUs (AMD EPYC).", "HSE06-D3(BJ) single point of a molecule in our DFT code, with a search for lower electronic states (4 atoms): 20 s on 8 vCPUs (AMD EPYC).", "ωB97M-V single point of a molecule in our DFT code, with a search for lower electronic states (4 atoms): 63 s on 8 vCPUs (AMD EPYC).", "r²SCAN+rVV10 single point of the bulk crystal in our DFT code, with a search for lower electronic states (8 atoms): 4 s on 16 vCPUs (AMD EPYC).", "rev-vdW-DF2 single point of the bulk crystal in our DFT code, with a search for lower electronic states (8 atoms): 4 s on 16 vCPUs (AMD EPYC).", "RPBE single point of the bulk crystal in our DFT code, with a search for lower electronic states (8 atoms): 3 s on 16 vCPUs (AMD EPYC).", "HSE06-D3(BJ) single point of the bulk crystal in our DFT code, with a search for lower electronic states (8 atoms): 42 s on 16 vCPUs (AMD EPYC).", "ωB97M-V single point of the bulk crystal in our DFT code, with a search for lower electronic states (8 atoms): 23 s on one H200."]}